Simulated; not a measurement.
{"formula": "Al6Ge5", "space_group": "R-3c", "property": "point defect", "of": {"defect": "Ge vacancy", "site": ["Ge", "18e", 0.3498, 0, 0.25]}, "method": {"name": "DD-RSH-CAM supercell at one k-point, with the atoms held where r²SCAN left them after a search in PBEsol, and corrected for its size", "program": "VASP 6.6.1, with our DFT code for the band gap and the permittivities, and pydefect 0.10.1 for the correction", "known_error": "This sort of defect wasn't checked systematically, but donors' levels deeper than 0.1 eV were 0.4 eV from measured ones on average, and anion vacancies' 0.2 eV."}, "notes": ["Only the nearest neighbours are listed, so longer bonds may be left out."], "caution": "Some of these results are doubtful; see the notes after them.", "values": {"host_band_gap_eV": 0.62, "stable_charges": null, "transition_levels": [{"charges": "+2/0", "above_valence_band_eV": null, "below_conduction_band_eV": null}, {"charges": "0/-1", "above_valence_band_eV": 0.29, "below_conduction_band_eV": 0.32}, {"charges": "-1/-2", "above_valence_band_eV": 0.36, "below_conduction_band_eV": 0.25}, {"charges": "-2/-3", "above_valence_band_eV": 0.56, "below_conduction_band_eV": 0.06}, {"charges": "-3/-4", "above_valence_band_eV": 0.59, "below_conduction_band_eV": 0.02}]}, "structure": {"cell": {"a": 11.456, "c": 11.665}, "sites": [["Al", "36f", 0.0763, 0.2388, 0.4091], ["Ge", "12c", 0, 0, 0.1435], ["Ge", "18e", 0.3498, 0, 0.25]], "relaxed_in": "r²SCAN", "starting_structure": "a calculated one from the Materials Project"}, "ground_state": {"method": "r²SCAN", "program": "our DFT code", "energy_above_hull_meV_per_atom": 47, "magnetic_order": "none"}, "notes_on_the_results": {"notes": ["Charges from +2 to −4 were calculated, in a supercell of 66 atoms whose images lie 11.5 Å apart. There, at one mean-value k-point, away from Γ, VASP relaxed 19 defect structures with PBEsol, and then, with r²SCAN, the best at each charge that the defect held. A relaxation stops, often at its first step in the second functional, once it is predicted to gain under 4 meV more in the first or 8 meV in the second, and that gain is counted. One that runs out of steps may have up to 50 meV left. The size correction (after Kumagai and Oba) uses a static permittivity of 32 to 49 by axis. Of two sites it is on the one that is lowest at a charge of 0, by 0.29 eV in PBEsol. Its other charges were started only there, and on another site its levels may differ.", "VASP then ran DD-RSH-CAM on six of the defect's structures and on the perfect cell, with the atoms held. Those are the states that were stable in r²SCAN or might become so, and the hybrid hasn't tested any other charge. The valence-band top is the perfect cell's highest level, moved by r²SCAN's step from its k-point to the true top, and the gap of 0.6 eV is DD-RSH-CAM's by our DFT code. DD-RSH-CAM's share of exact exchange falls from 100% at short range to 4% at long range, which is the inverse of the crystal's electronic permittivity, and is half way between at 0.4 Å.", "A carrier is widely spread in the hybrid. In so small a cell its exchange with itself and the size correction then make its level too deep, so that isn't settled.", "As the Fermi level rises through the gap, the defect's charge seems to go from +2 to 0, then −1, then −2, then −3, then −4. (+2/0) isn't settled, and came out 0.01 eV above the valence-band top and 0.61 eV below the conduction-band bottom. It takes more than one electron at once (negative U), and there the charge +1 lies at most 0.01 eV higher (as 0 with a free hole). (0/−1) lies 0.29 eV above the valence-band top and 0.32 eV below the conduction-band bottom. (−1/−2) lies 0.36 eV above the valence-band top and 0.25 eV below the conduction-band bottom. (−2/−3) lies 0.56 eV above the valence-band top and 0.06 eV below the conduction-band bottom. (−3/−4) lies 0.59 eV above the valence-band top and 0.02 eV below the conduction-band bottom.", "Counting from the valence-band top, the study from r²SCAN's energies, in HSE06's gap of 0.8 eV, has (0/−1) at 0.37 eV; (−1/−2) at 0.49 eV; (−2/−3) at 0.65 eV; (−3/−4) at 0.77 eV. That puts (0/−1) 0.46 eV, (−1/−2) 0.33 eV, (−2/−3) 0.18 eV and (−3/−4) 0.05 eV below HSE06's conduction-band bottom.", "At a charge of 0, its 6 nearest Al (at first 2.55 to 2.63 Å away) move by up to 0.2 Å outwards and 0.6 Å inwards. At a charge of −1, with one unpaired electron and 36% of the atoms' spin on one Ge and two Al, its 6 nearest Al (at first 2.55 to 2.63 Å away) move by up to 0.7 Å inwards. At a charge of −2, one Al atom nearby moves 1.0 Å towards the site, and then has 2 Ge at 2.58 to 2.69 Å and 4 Al at 2.72 to 2.79 Å, while one other Al atom moves 0.7 Å towards the site. At a charge of +2, its 6 nearest Al (at first 2.55 to 2.63 Å away) move by up to 0.2 Å outwards and 0.3 Å inwards. At a charge of −3, with one unpaired electron and 37% of the atoms' spin on three Ge and one Al, one Al atom nearby moves 1.0 Å towards the site, and then has 2 Ge at 2.58 to 2.71 Å and 4 Al at 2.69 to 2.74 Å, while one other Al atom moves 0.8 Å towards the site.", "At a charge of +2 a carrier has a wide orbital, which in so small a cell gains up to 0.07 eV too much by exchange with itself, so it may be bound that much less.", "That near the valence-band top, and at so high a charge, (+2/0) may not lie in the gap at all, given the error of the correction for the cell's size. That near the conduction-band bottom, and at so high a charge, (−1/−2), (−2/−3) and (−3/−4) may not lie in the gap at all, given the error of the correction for the cell's size.", "The charges −1, −2 and −3 are stable by 0.10 eV at most, which is within this method's error, so they may not all be stable.", "The remaining notes are on the crystal's structure and ground state.", "At its size, the gap in r²SCAN is typically 20 to 40% too narrow, by our tests, and can be under half the real one."]}, "run_times": {"this_property": ["Our DFT code, r²SCAN DFPT permittivity and Born charges with their ground state (22 atoms, 54 k-points, 250-point k-mesh for the density and further k-points of its own for the field's response): 2.0 min on 16 vCPUs (AMD EPYC).", "Our DFT code, RPA@r²SCAN dielectric matrix at one q-point with its ground state (22 atoms, 1 k-point, 1,844 empty bands, 150 eV screening cutoff): 48 s on 16 vCPUs (AMD EPYC).", "Our DFT code, DD-RSH-CAM single point (22 atoms, 54 k-points): 3.3 min on 16 vCPUs (AMD EPYC).", "Our DFT code, DD-RSH-CAM's screened stand-in single point with band energies (22 atoms, 54 k-points, bands at 6 k-points): 4.8 min on 16 vCPUs (AMD EPYC).", "Our DFT code, r²SCAN single point (22 atoms, 3×3×3 k-mesh): 7 s on 4 vCPUs (AMD EPYC).", "Our DFT code, HSE06 single point with band energies (22 atoms, 54 k-points, bands at 6 k-points): 5.0 min on 16 vCPUs (AMD EPYC).", "Our DFT code, r²SCAN single point with band energies (22 atoms, 54 k-points, bands at 4 k-points): 11 s on 4 vCPUs (AMD EPYC).", "Our DFT code, r²SCAN DFPT Γ-point phonons, permittivity and Born charges with their ground state (22 atoms, 54 k-points, 250-point k-mesh for the density and further k-points of its own for the field's response): 2.5 min on 16 vCPUs (AMD EPYC).", "pydefect, finite-size charge corrections, 26 runs: 2 to 3 s each on 4 vCPUs (AMD EPYC), summing to 62 s.", "Its runs, timed or not, include those on the perfect crystal, and the semilocal search for the defect's structures."]}}